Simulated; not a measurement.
{"formula": "LaN", "space_group": "Fm-3m", "property": "sound speeds, the Debye temperature, and rough estimates of the thermal conductivity", "method": {"name": "Christoffel's equation for sound, starting from the crystal as relaxed in BLYP", "program": "dft", "run_in": "BLYP", "by_quantity": ["Debye temperature, longitudinal speed of sound, transverse speed of sound: BLYP, from the elastic constants"], "in_general": "The elastic constants, from strained cells in the ground state's own method, give the speeds and the Debye temperature. Cahill's model gives the conductivity of a glass, and Slack's formula a rough one for the crystal, with no scattering calculated and the anharmonicity guessed from Poisson's ratio. In our test on 51 measured crystals, with r²SCAN's elastic constants, Slack's was typically off by a factor of 2.6, either way. The ground state's own program gives the stresses. Our own scripts fit the elastic constants to them, and apply the published formulas."}, "values": {"longitudinal_sound_speed_of_a_polycrystal_in_km/s": 5.55, "shear_sound_speed_of_a_polycrystal_in_km/s": 3.14, "Debye_mean_of_the_sound_speeds_in_km/s": 3.48, "highest_sound_speed_in_any_direction_in_km/s": 5.72, "lowest_sound_speed_in_any_direction_in_km/s": 2.83, "acoustic_impedance_of_a_polycrystal_in_MRayl": 36.3, "Debye_temperature_from_the_elastic_constants_in_K": 385, "least_lattice_thermal_conductivity_at_300_K_by_Cahill's_model_in_W/(m_K)": 0.82, "lattice_thermal_conductivity_at_300_K_by_Slack's_formula_in_W/(m_K)": 31.4}, "structure": {"cell": {"a": 5.377}, "sites": [["La", "4a", 0, 0, 0], ["N", "4b", 0.5, 0.5, 0.5]], "relaxed_in": "BLYP", "starting_structure": "a measured one from the Crystallography Open Database"}, "notes_on_the_results": {"notes": ["Sound, from the elastic constants by the DFT code's BLYP: in a polycrystal 5.55 km/s lengthwise and 3.14 in shear, from a bulk modulus of 116 GPa, a shear modulus of 64.2 GPa and a density of 6.53 g/cm³. Its acoustic impedance is 36.3 MRayl.", "The three waves' speeds in km/s are 5.33, 3.36 and 3.36 along a. Over all directions they range from 2.83 to 5.72.", "Debye temperature: 385 K, from a mean speed of 3.48 km/s, which is over the single crystal's directions and weights the slowest waves most.", "Cahill's model gives 0.82 W/(m K) at 300 K for the conductivity that its lattice would have as a glass, which is roughly the least that it could have.", "Slack's formula gives 31 W/(m K) at 300 K, for 2 atoms in the primitive cell and a Grüneisen parameter of 1.58, which is only guessed from Poisson's ratio, 0.27. No scattering of phonons was calculated."]}, "run_times": {"this_calculation": ["BLYP relaxation in a fixed cell for the elastic constants, 2 runs (2 atoms, 22×22×22 k-mesh, 1 step): 4 s each on 16 vCPUs (AMD EPYC)."]}}